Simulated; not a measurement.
{"formula": "AgBiO2", "space_group": "C2/m", "property": "band gap", "method": {"name": "HSE06, without phonons or spin–orbit coupling, but for the values that name the coupling", "program": "dft", "known_error": "In our tests on 80 compounds of Cu or Ag, HSE06 missed the measured gap by 0.35 eV on average, and was usually too narrow."}, "notes": ["HSE06's band edges were sought on its k-mesh, at points where the ground state's bands lie at or near their edges, and where its own levels pointed to a narrower gap. So a place that symmetry doesn't fix is usually taken from those bands, and is only rough.", "The change that spin–orbit coupling makes to the gap is from HSE06 made self-consistent with it.", "Coordinates of k are in the reciprocal axes of the conventional cell."], "caution": "The crystal's structure or ground state is in some doubt; see the notes after the results.", "structure": {"cell": {"a": 12.486, "b": 3.522, "c": 6.773, "beta": 97.21}, "sites": [["Ag", "2a", 0, 0, 0], ["Ag", "2d", 0, 0.5, 0.5], ["Bi", "4i", 0.246, 0, 0.7359], ["O", "4i", 0.1572, 0, 0.1377], ["O", "4i", 0.335, 0, 0.4868]], "relaxed_in": "r²SCAN", "starting_structure": "a calculated one from the Alexandria database"}, "values": {"band_gap_eV": 2.5, "gap_type": "indirect", "valence_top_at": "near k = (0, 0.53, 0)", "conduction_bottom_at": "Γ", "least_direct_gap_eV": 3.25, "least_direct_gap_at": "near k = (0.45, 0, 0)", "band_gap_with_spin_orbit_eV": 2.35, "least_direct_gap_with_spin_orbit_eV": 3.11}, "ground_state": {"method": "r²SCAN", "program": "dft", "energy_above_hull_meV_per_atom": 51, "band_gap_eV": 1.79, "band_gap_with_spin_orbit_eV": 1.64, "magnetic_order": "none"}, "notes_on_the_results": {"notes": ["The remaining notes are on the crystal's structure and ground state.", "Another structure of this formula, one from the Materials Project in space group P2_1/m, lies 38 meV per atom below the crystal."]}, "run_times": {"this_property": ["HSE06 single point with band energies, 2 runs (8 atoms): 11 s (30 k-points, bands at 3 k-points) and 17 s (80 k-points, bands at 7 k-points) on 16 vCPUs (Intel Xeon).", "HSE06+SOC single point with band energies (8 atoms, 30 k-points, bands at 3 k-points): 1.9 min on 16 vCPUs (Intel Xeon).", "Together these used 38 vCPU-minutes."]}}